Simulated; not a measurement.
{"formula": "CrB2", "space_group": "P6/mmm", "property": "sound speeds, the Debye temperature, and rough estimates of the thermal conductivity", "method": {"name": "Christoffel's equation for sound, starting from the crystal as relaxed in RPBE", "program": "dft", "run_in": "RPBE", "by_quantity": ["Debye temperature, longitudinal speed of sound, transverse speed of sound: RPBE, from the elastic constants"], "in_general": "The elastic constants, from strained cells in the ground state's own method, give the speeds and the Debye temperature. Cahill's model gives the conductivity of a glass, and Slack's formula a rough one for the crystal, with no scattering calculated and the anharmonicity guessed from Poisson's ratio. In our test on 51 measured crystals, with r²SCAN's elastic constants, Slack's was typically off by a factor of 2.6, either way. The ground state's own program gives the stresses. Our own scripts fit the elastic constants to them, and apply the published formulas."}, "values": {"longitudinal_sound_speed_of_a_polycrystal_in_km/s": 9.57, "shear_sound_speed_of_a_polycrystal_in_km/s": 5.9, "Debye_mean_of_the_sound_speeds_in_km/s": 6.46, "highest_sound_speed_in_any_direction_in_km/s": 10.53, "lowest_sound_speed_in_any_direction_in_km/s": 5.23, "acoustic_impedance_of_a_polycrystal_in_MRayl": 49.5, "Debye_temperature_from_the_elastic_constants_in_K": 966, "least_lattice_thermal_conductivity_at_300_K_by_Cahill's_model_in_W/(m_K)": 1.84, "lattice_thermal_conductivity_at_300_K_by_Slack's_formula_in_W/(m_K)": null}, "structure": {"cell": {"a": 2.976, "c": 3.081}, "sites": [["Cr", "1a", 0, 0, 0], ["B", "2d", "1/3", "2/3", 0.5]], "relaxed_in": "RPBE", "starting_structure": "a measured one from the Crystallography Open Database"}, "notes_on_the_results": {"notes": ["Sound, from the elastic constants by the DFT code's RPBE: in a polycrystal 9.57 km/s lengthwise and 5.90 in shear, from a bulk modulus of 234 GPa, a shear modulus of 180 GPa and a density of 5.17 g/cm³. Its acoustic impedance is 49.5 MRayl.", "The three waves' speeds in km/s are 10.53, 6.62 and 5.23 along a; 8.75, 5.23 and 5.23 along c. Over all directions they range from 5.23 to 10.53.", "Debye temperature: 966 K, from a mean speed of 6.46 km/s, which is over the single crystal's directions and weights the slowest waves most.", "Cahill's model gives 1.84 W/(m K) at 300 K for the conductivity that its lattice would have as a glass, which is roughly the least that it could have.", "In RPBE it is a metal, whose electrons carry and scatter heat, so Slack's estimate is left out."]}, "run_times": {"this_calculation": ["RPBE relaxation in a fixed cell for the elastic constants, 7 runs (6 atoms, 6,578 k-points, spin-polarised): from 16 s (1 step) to 83 s (4 steps) on 16 vCPUs, summing to 5.4 min."]}}